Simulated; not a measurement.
{"formula": "AgHgAsS3", "space_group": "Cc", "property": "refractive index and optical absorption", "method": {"name": "r²SCAN by independent particles, moved to HSE06's gap, without excitons, local fields, phonons or spin–orbit coupling", "program": "dft", "known_error": "In our tests on 54 crystals with direct gaps over 1.2 eV, it missed the refractive index measured below the gap by 3% on average, while Abbe numbers were about a quarter too high, and absorption near the edge was often only half the measured."}, "notes": ["Local fields, which are strong in a molecule or a molecular ion, would lower the index most along its bonds, and can halve the birefringence. If p, d or f levels of Hg form a band edge, spin–orbit coupling mixes them, which can brighten a weak or forbidden transition, though not one that parity forbids.", "The onsets share the error of HSE06's gap. In our tests on 80 compounds of Cu or Ag, HSE06 missed the measured gap by 0.35 eV on average, and was usually too narrow.", "The remaining notes are on the crystal's structure and ground state.", "r²SCAN puts Cu's and Ag's filled d levels too high, so such a compound's gap is typically 0.6 to 1.1 eV too narrow, and can close."], "structure": {"cell": {"a": 6.701, "b": 11.339, "c": 7.848, "beta": 114.13}, "sites": [["Ag", "4a", 0, 0.0195, 0], ["Hg", "4a", 0.0231, 0.3189, 0.5332], ["As", "4a", 0.0278, 0.3528, 0.0485], ["S", "4a", 0.3953, 0.375, 0.1936], ["S", "4a", 0.4268, 0.0093, 0.1742], ["S", "4a", 0.469, 0.2855, 0.7377]], "relaxed_in": "r²SCAN", "starting_structure": "a measured one from the Crystallography Open Database"}, "values": {"refractive_index_at_long_wavelengths": 2.79, "electronic_permittivity": 7.76, "refractive_index_at_589_nm": 3.12, "refractive_index_at_589_nm_by_polarisation": {"at 39° from a": 2.93, "at 15° from c": 3.15, "along b": 3.26}, "birefringence_at_long_wavelengths": 0.236, "birefringence_at_589_nm": 0.336, "abbe_number": null, "onset_of_direct_absorption_at_1_per_μm_eV": 2.48, "onset_above_band_gap_eV": 0.39, "onset_of_direct_absorption_at_10_per_μm_eV": 2.85, "direct_absorption_at_589_nm_per_μm": 0, "efficiency_of_an_ideal_solar_cell_0.5_μm_thick_by_direct_absorption_percent": 11.5}, "measured": ["The measured optical gap is 1.9 eV, at an unstated temperature, taken here to be of the form with space group Cc (Tang et al., Inorganic Chemistry, 2023).", "A measured optical gap includes the effect of vibrations, which usually narrow it, by as much as 1 eV in the widest gaps. The exciton's binding lowers it too, and only some calculations include that. It can lie above a calculated one where the gap is indirect or forbidden, or where it is read from a Tauc plot, which depends on the kind of transition that is assumed."], "ground_state": {"method": "r²SCAN", "program": "dft", "energy_above_hull_meV_per_atom": 4, "magnetic_order": "none"}, "notes_on_the_results": {"notes": ["Every transition is moved up by 0.66 eV, which makes the least direct gap 2.24 eV, as in HSE06. The band gap in HSE06 is 2.09 eV, and without phonons nothing is absorbed between the two.", "The transition across r²SCAN's least direct gap, at Γ, is forbidden or nearly so: its Kane energy 2|p|²/m is under 0.01 eV. The first transition at that point whose mean Kane energy is 1 eV or more lies 0.28 eV higher.", "The polarisations' onsets lie close together: their spread, from where one reaches 1 per μm to where all do, is 0.07 eV.", "Up to 9 eV, the mean ε₂, smoothed, has peaks of 8.4 at 3.4 eV and 9.8 at 4.7 eV.", "The mean index rises by 0.4599 from 656 to 486 nm, for an Abbe number of 4.6, which doesn't count, since the crystal absorbs at or near those wavelengths.", "Sunlight (AM1.5G) offers 12.7 mA/cm² above the band gap of 2.09 eV, of which a film 500 nm thick on a mirror, with no reflection at its front, absorbs 7.1 by direct transitions. With only the radiative loss of a perfect absorber with that gap, a film's efficiency would be 11.5%."]}, "run_times": {"this_property": ["HSE06 single point with band energies (12 atoms, 36 k-points, bands at 6 k-points): 40 s on 16 vCPUs (AMD EPYC).", "r²SCAN single point with independent-particle optics, 2 runs (12 atoms, 63 k-points): 23 s (1 k-point for the optics, 21 empty bands) and 5.7 min (51 empty bands) on 4 vCPUs (AMD EPYC).", "Together these used 35 vCPU-minutes."]}}